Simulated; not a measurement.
{"formula": "Be4B", "space_group": "P4/nmm", "property": "the elastic constants, and the bulk, shear and Young's moduli", "method": {"name": "small strains, starting from the crystal as relaxed in AM05", "program": "VASP 6.6.1", "run_in": "AM05", "as_run": ["VASP strained the relaxed crystal, in AM05."], "in_general": "The cell is strained slightly along each independent direction, its atoms are relaxed, and the elastic constants are read from the stresses, in the ground state's own method and magnetic order. The moduli are Hill's means for a dense polycrystal at 0 K. They say how a perfect crystal gives at first, and nothing of when it yields or breaks. Our DFT code, VASP or ABINIT gives the forces and stresses, and our own scripts fit the constants to them. Outside our DFT code they also relax the atoms, and they correct VASP's stress for its cutoff."}, "notes": ["VASP strained the relaxed crystal, in AM05."], "values": {"bulk_modulus_in_GPa": 141, "shear_modulus_in_GPa": 152, "Young's_modulus_in_GPa": 335}, "structure": {"origin_choice": 2, "cell": {"a": 3.336, "c": 7.002}, "sites": [["Be", "2a", 0.75, 0.25, 0], ["Be", "2c", 0.25, 0.25, 0.4813], ["Be", "4f", 0.75, 0.25, 0.3042], ["B", "2c", 0.25, 0.25, 0.1687]], "relaxed_in": "AM05", "starting_structure": "a measured one from the Crystallography Open Database"}, "notes_on_the_results": {"notes": ["Elastic constants in GPa (atoms relaxed under strains of about 2%, x along a and y in the plane of a and b): C₁₁ = 378, C₁₂ = −14.5, C₁₃ = 57.4, C₃₃ = 309, C₄₄ = 176, C₆₆ = 108.", "A polycrystal, by Hill's mean: bulk modulus 141 GPa, shear modulus 152 GPa, Young's modulus 335 GPa, Poisson's ratio 0.10."]}, "run_times": {"this_calculation": ["The learned potential PET-OMat, finite-difference Hessian to precondition DFT's relaxation, 4 runs (10 atoms): 12 to 13 s each on 4 vCPUs (AMD EPYC), summing to 49 s.", "VASP, AM05 relaxation in a fixed cell for the elastic constants, 4 runs (10 atoms, 2,312 k-points, 3 steps): 99 s to 5.3 min each on 16 vCPUs, summing to 14 min.", "Together these used 3.9 vCPU-hours."]}}